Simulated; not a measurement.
{"formula": "NiPtSi2", "space_group": "P4mm", "property": "orbital make-up of the electronic states", "method": {"name": "r²SCAN, with Löwdin's projections of the states", "program": "our DFT code", "known_error": "In our tests on 61 crystals, our DFT code and VASP agreed within 0.05 eV on a centre and 1 point on a share nine times in ten, but another choice of orbitals often changes a share by 10 to 60% of itself, and typically moves a centre by 0.1 eV, or by 0.3 for an early metal's d and 0.7 for a metal's p."}, "notes": ["Our DFT code projects the states on free atoms' orbitals, made orthogonal by Löwdin's method, and our own script averages over energy, so counts and shares are approximate.", "A shell's centre is the mean energy of the middle 80% of its filled states, over all its element's atoms, and its marks are the means around their 10% and 90% points. Its count includes its share of the bonds, so a formally empty shell has one too.", "Energies are from the Fermi level, and states are counted down to −12 eV, or −17 for Si 3p. A shell may have gaps between its marks, so its centre is a mean and needn't be a level. Weight in a distant band can pull a mark far out, and the centre too.", "Densities of states are of both spins, and are converged to about 5%, except beside narrow peaks and in dips. Those at the Fermi level are averaged over about 0.1 eV, so beside a steep edge they take in its tail.", "The rest of the states lies in shells that aren't named, such as most elements' outer s, or in no orbital, as between the atoms. Most metals' empty p shells aren't projected on, so their neighbours' counts and shares take in part of that weight.", "These states are calculated without spin–orbit coupling, which would split Pt 5d."], "values": {"filled_shells": {"Ni 3d": {"electrons_per_atom": 8.9, "centre_eV": -2.96, "lower_mark_eV": -4.8, "upper_mark_eV": -1.9}, "Pt 5d": {"electrons_per_atom": 8.9, "centre_eV": -5.37, "lower_mark_eV": -8.0, "upper_mark_eV": -2.6}, "Si 3p": {"electrons_per_atom": 2.8, "centre_eV": -5.53, "lower_mark_eV": -10.3, "upper_mark_eV": -1.7}}, "states_at_the_fermi_level_per_eV_per_atom": 0.24, "mean_states_per_eV_per_atom_in_ranges_from_the_fermi_level": {"−1.5 to 0 eV": 0.17, "−0.3 to 0 eV": 0.16, "0 to 0.3 eV": 0.32, "0 to 1.5 eV": 0.39}, "shares_at_the_fermi_level_percent": {"Si 3p": 36, "Ni 3d": 28, "Pt 5d": 17, "the rest": 18}, "states_at_the_fermi_level_per_eV_per_atom_of_its_element": {"Ni 3d": 0.27, "Pt 5d": 0.17, "Si 3p": 0.17}}, "structure": {"cell": {"a": 3.288, "c": 4.829}, "sites": [["Ni", "1a", 0, 0, 0], ["Pt", "1b", 0.5, 0.5, 0.3342], ["Si", "1a", 0, 0, 0.525], ["Si", "1b", 0.5, 0.5, 0.8383]], "relaxed_in": "r²SCAN", "starting_structure": "a calculated one from the Alexandria database"}, "ground_state": {"method": "r²SCAN", "program": "our DFT code", "energy_above_hull_meV_per_atom": 127, "magnetic_order": "none"}, "notes_on_the_results": {"notes": ["Within 1.5 eV of the Fermi level the density of states, per eV and atom and averaged over about 0.1 eV, is highest (0.48) at +0.50 eV. Within 1.5 eV of the Fermi level it is lowest (0.13) at −0.35 eV.", "The remaining notes are on the crystal's structure and ground state.", "The crystal lies 127 meV per atom above another structure of this formula, one built by analogy with a form of NiPtGe₂, in space group P2_1/m."]}, "run_times": {"this_property": ["Our DFT code, r²SCAN single point with density of states (4 atoms, 968 k-points, 5,600-point k-mesh for the density of states): 23 s on 4 vCPUs (AMD EPYC)."]}}